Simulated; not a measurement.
{"formula": "SrCa2CuF8", "space_group": "P-1", "property": "relaxed structure and formation energy", "method": {"name": "r²SCAN", "program": "dft", "known_error": "On oxides and halides in our tests, it missed measured formation enthalpies by 0.07 eV per atom and volumes by 1% on average. Its competing phases and elements may have used any of our builds. Put on one zero, their energies agreed within 0.13 meV per atom in nine of ten, but about one magnetic run in fifty ended in another state."}, "notes": ["The hull is built from a list of measured and predicted phases of these elements, in the same method. Most of those were relaxed by a learned potential and then loosely by DFT, which in a few left the potential's cell as it was.", "In our tests the cohesive energies of 22 transition metals missed by 0.4 eV per atom on average, and a compound carries its elements' errors in proportion.", "A label such as F1 counts that element's sites, in the structure's order.", "The formation energy is relative to fcc Sr (ferromagnetic in r²SCAN, unlike the real metal; the moments lower that metal by about 8 meV per Sr atom), fcc Ca, fcc Cu and F₂ molecules.", "Our list of phases has no other structure of this formula, so none was compared.", "r²SCAN can choose the wrong magnetic order, or give one to a crystal that really has none."], "caution": "Some of these results are doubtful; see the notes after them.", "structure": {"cell": {"a": 3.951, "b": 5.484, "c": 7.743, "alpha": 84.61, "beta": 88.91, "gamma": 85.35}, "sites": [["Sr", "1a", 0, 0, 0], ["Ca", "2i", 0.489, 0.4789, 0.2587], ["Cu", "1b", 0, 0, 0.5], ["F", "2i", 0.033, 0.3254, 0.7625], ["F", "2i", 0.0556, 0.1805, 0.2841], ["F", "2i", 0.3959, 0.7649, 0.4794], ["F", "2i", 0.506, 0.7377, 0.9827]], "relaxed_in": "r²SCAN", "before_relaxation": {"source": "a calculated one from the Alexandria database", "space_group": "P-1", "cell": {"a": 4.065, "b": 5.564, "c": 7.833, "alpha": 84.94, "beta": 88.61, "gamma": 86.45}, "sites": [["Sr", "1a", 0, 0, 0], ["Ca", "2i", 0.4703, 0.4837, 0.2561], ["Cu", "1b", 0, 0, 0.5], ["F", "2i", 0.0442, 0.3378, 0.7714], ["F", "2i", 0.086, 0.165, 0.2841], ["F", "2i", 0.3715, 0.7539, 0.4854], ["F", "2i", 0.4912, 0.7406, 0.9814]]}}, "values": {"formation_energy_eV_per_atom": -3.594, "energy_above_hull_meV_per_atom": 57, "cohesive_energy_eV_per_atom": 5.0, "band_gap_eV": 2.17, "gap_is_direct": true, "least_direct_gap_eV": 2.17, "density_g_per_cm3": 3.82, "volume_Å3_per_atom": 13.87, "magnetic_order": "ferromagnetic", "kind_of_order_is_decided_in_this_method": false, "net_moment_μB_per_formula_unit": 1.0, "dimensions_of_bonding": 3, "is_polar": false, "nearest_neighbours_Å": {"Cu–F": 1.88, "Ca–F": 2.24, "Sr–F": 2.38}, "neighbours": {"Sr": "8 F at 2.38 to 2.53 Å [SrF₈ cube]", "Ca": "8 F at 2.24 to 2.66 Å [distorted CaF₈ cube]", "Cu": "4 F (2 at 1.88 and 2 at 1.96 Å) [CuF₄ square, angles 83 to 97°]", "F1": "2 Ca at 2.24 and 2.25 Å and 1 Sr at 2.45 Å", "F2": "1 Cu at 1.88 Å, 2 Ca at 2.46 and 2.66 Å and 1 Sr at 2.52 Å", "F3": "1 Cu at 1.96 Å and 2 Ca at 2.35 and 2.43 Å", "F4": "2 Ca at 2.31 and 2.45 Å and 2 Sr at 2.38 and 2.53 Å"}, "shortest_distances_of_other_pairs_Å": {"Ca–Cu": 3.58, "Sr–Ca": 3.75, "Ca–Ca": 3.77, "Sr–Cu": 3.87, "Sr–Sr": 3.95, "Cu–Cu": 3.95}, "lowest_mixture_of_other_formulas": [{"formula": "CaCuF4", "space_group": "I4/mcm", "share_of_atoms": 0.5, "formation_energy_eV_per_atom": -3.06, "structure_is_from": "the Materials Project"}, {"formula": "CaF2", "space_group": "Fm-3m", "share_of_atoms": 0.25, "formation_energy_eV_per_atom": -4.245, "structure_is_from": "the Materials Project"}, {"formula": "SrF2", "space_group": "Fm-3m", "share_of_atoms": 0.25, "formation_energy_eV_per_atom": -4.24, "structure_is_from": "the Materials Project"}], "energy_above_that_mixture_meV_per_atom": 57}, "notes_on_the_results": {"notes": ["DFT reaches this structure both by itself and after a learned potential has taken the relaxation's first steps. No distortion of lower symmetry was looked for, except any that an order of spins or orbitals brings, so the crystal may be unstable against one.", "Another state ties with parallel spins, which are shown by convention.", "The lowest orders that were compared lie within 1 meV per magnetic atom of each other, so in this method the crystal would order only below about 10 K, if at all, unless other pairs of spins couple more strongly.", "Through its 8 F, Sr shares edges with 2 Sr and 8 Ca, and corners with 2 Cu. Through its 8 F, Ca shares edges with 4 Sr, 4 Ca and 1 Cu, and corners with 2 Cu. Through its 4 F, Cu shares edges with 2 Ca, and corners with 2 Sr and 4 Ca.", "The magnetic order is undecided, since the lowest states are too close to rank with confidence.", "The band gap is direct, at Γ. Both edges of the gap belong to the minority spin. The valence bands are as high at the zone-boundary point k = (0, 0, 0.5), to within 0.01 eV. Here k is in the reciprocal axes of the conventional cell.", "Without a U, the gap in r²SCAN of a compound with moments on an open d shell can be several times too narrow."]}, "run_times": {"relaxation_and_ground_state": ["The learned potential PET-MAD, first guess at the structure, which DFT may not use (12 atoms): 20 s on 4 vCPUs (AMD EPYC).", "r²SCAN single point, 9 runs (12 atoms): from 8 s (36 k-points, light settings) to 20 s (60 k-points, spin-polarised) on 4 vCPUs (AMD EPYC), summing to 1.8 min.", "r²SCAN single point, 10 runs (spin-polarised): from 6 s (24 atoms, 18 k-points, light settings) to 26 s (24 atoms, 120 k-points) on 16 vCPUs (AMD EPYC), summing to 2.1 min.", "r²SCAN relaxation, 2 runs (12 atoms, spin-polarised, 5 steps): 8 s (60 k-points) and 11 s (36 k-points) on 16 vCPUs (AMD EPYC).", "r²SCAN single point with band energies, 2 runs (12 atoms, 240 k-points, spin-polarised): 17 s (bands at 34 k-points) and 25 s (bands at 215 k-points) on 16 vCPUs (AMD EPYC).", "Together these used 59 vCPU-minutes."]}}